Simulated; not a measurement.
{"formula": "Y3Pt12Sb", "space_group": "P4/mmm", "property": "Bader charges", "method": {"name": "r²SCAN, with Bader's analysis of the density", "program": "our DFT code", "known_error": "In our tests on over 100 crystals, our DFT code's and VASP's mean charges of an element differed by 0.01 e in the median, and by about 0.3 e at most, in perchlorates, where our DFT code's match a calculation with all the electrons."}, "notes": ["Sites are numbered by element in the order of the structure's list, and are given only where an element's atoms differ by 0.05 e or more.", "A Bader charge is not an oxidation state: in a salt it's usually smaller, and in an alloy it also counts how the atoms share the space.", "Our own script averages the atoms' charges, and gives any maximum of the density on a bond between two like atoms of a non-metal or metalloid to those atoms.", "Electrons between the atoms, as in an electride, count as an atom's unless the density has a maximum there.", "The values leave out spin–orbit coupling."], "values": {"mean_charges_e": {"Y": 1.81, "Pt": -0.54, "Sb": 1.06}, "charges_of_unlike_sites_e": {"Pt1": -0.6, "Pt2": -0.36, "Pt3": -0.6, "Pt4": -0.61, "Pt5": -0.47}, "mean_basin_volumes_Å3": {"Y": 12.1, "Pt": 18.4, "Sb": 15.1}}, "structure": {"cell": {"a": 4.084, "c": 16.333}, "sites": [["Y", "1a", 0, 0, 0], ["Y", "2g", 0, 0, 0.2497], ["Pt", "1c", 0.5, 0.5, 0], ["Pt", "1d", 0.5, 0.5, 0.5], ["Pt", "2h", 0.5, 0.5, 0.254], ["Pt", "4i", 0, 0.5, 0.1259], ["Pt", "4i", 0, 0.5, 0.3789], ["Sb", "1b", 0, 0, 0.5]], "relaxed_in": "r²SCAN", "starting_structure": "a calculated one from the Alexandria database"}, "ground_state": {"method": "r²SCAN", "program": "our DFT code", "energy_above_hull_meV_per_atom": 35, "magnetic_order": "none"}, "run_times": {"this_property": ["Our DFT code, r²SCAN single point with Bader charges (16 atoms, 768 k-points): 24 s on 16 vCPUs (Intel Xeon)."]}}